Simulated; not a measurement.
{"formula": "MnTiO3", "space_group": "C2/m", "property": "magnetic ground state among collinear orders", "method": {"name": "r²SCAN+U (U = 1.7 eV on Mn and 1.4 eV on Ti)", "program": "dft", "known_error": "On oxides and halides with a U in our tests, it told rightly whether a magnet has a net moment or is an antiferromagnet in 158 of 184, missed measured ordered moments by 0.3 μB on average, and gave an order to 10 of 11 that really have none. Its competing phases and elements may have used any of our builds. Put on one zero, their energies agreed within 0.13 meV per atom in nine of ten, but about one magnetic run in fifty ended in another state."}, "notes": ["The moments are spins alone, and a site's is that within a sphere whose radius is about 0.4 of its atom's shortest bond.", "In our tests on oxides of divalent Mn or Ni, the gap in r²SCAN with a U was mostly too narrow, by up to 1.8 eV."], "caution": "Some of these results are doubtful; see the notes after them.", "values": {"magnetic_order": "antiferromagnetic", "kind_of_order_is_decided_in_this_method": true, "net_moment_μB_per_formula_unit": 0.0, "site_moments_μB": {"Mn": [4.19, -4.19]}, "list_of_orders": [{"order": "the ground state's order (spins opposed in half of the Mn–Mn pairs at 3.30 Å, all at 3.74 Å and all at 5.17 Å)", "energy_meV_per_magnetic_atom": -9.5}, {"order": "spins opposed in half of the Mn–Mn pairs at 3.30 Å, all at 3.74 Å and none at 5.17 Å", "energy_meV_per_magnetic_atom": -8.7}, {"order": "spins opposed in none of the Mn–Mn pairs at 3.30 Å, all at 3.74 Å and none at 5.17 Å", "energy_meV_per_magnetic_atom": -6.7}, {"order": "spins opposed in none of the Mn–Mn pairs at 3.30 Å, all at 3.74 Å and all at 5.17 Å", "energy_meV_per_magnetic_atom": -6.5}, {"order": "spins opposed in all of the Mn–Mn pairs at 3.30 Å, all at 3.74 Å and none at 5.17 Å", "energy_meV_per_magnetic_atom": -5.4}, {"order": "parallel spins", "energy_meV_per_magnetic_atom": 0}]}, "structure": {"cell": {"a": 11.527, "b": 3.377, "c": 6.071, "beta": 97.27}, "sites": [["Mn", "4i", 0.1387, 0, 0.3697], ["Ti", "4i", 0.3827, 0, 0.1197], ["O", "4i", 0.1611, 0, 0.9952], ["O", "4i", 0.3247, 0, 0.3877], ["O", "4i", 0.4616, 0, 0.7814]], "relaxed_in": "r²SCAN+U (U = 1.7 eV on Mn and 1.4 eV on Ti)", "starting_structure": "a calculated one from the Alexandria database"}, "ground_state": {"method": "r²SCAN+U", "program": "dft", "energy_above_hull_meV_per_atom": 78}, "notes_on_the_results": {"notes": ["By their coarse meshes of k-points, the list's energies can be several meV off.", "The crystal lies 78 meV per atom above another structure of this formula, a measured one (COD 9007384) in space group R-3.", "Spins are opposed in half of the Mn–Mn pairs at 3.30 Å and in all at 3.38 Å.", "This is the lowest state found from 12 collinear starts. The list's distances and energies, per Mn, are from rougher runs with fewer k-points, on the structure relaxed from parallel spins. With the full k-points, and relaxed only where that promised a gain, this state lies 9.5 meV per Mn below parallel spins. Relaxing this order promised next to no gain, so its structure is the one to which the parallel start relaxed. The list leaves out further states, from −5.3 up."]}}